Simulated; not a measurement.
{"formula": "Ba3MgRu2O9", "space_group": "P6_3/mmc", "property": "infrared spectrum", "method": {"name": "r²SCAN, from the harmonic vibrations at Γ and the Born charges, with those charges from Berry phases, and with the electronic permittivity in HSE06", "program": "dft", "known_error": "In our tests of r²SCAN on 200 measured infrared and Raman lines of 41 crystals, half of the frequencies were within 1.6% and nine in ten within 7%, soft ones worst, but no intensity was compared with a measurement; none of those tests was on a magnet."}, "notes": ["In our tests HSE06's electronic permittivity was 5% below the measured one in MnO, and 7 to 25% below PBEsol+U's in four oxides.", "By symmetry, the optical modes are 5A1g + 6E1g + 8E2g, seen in Raman spectra alone; 6A2u + 8E1u, seen in infrared spectra alone; and A1u + 2A2g + 6B1g + 2B1u + B2g + 6B2u + 7E2u, seen in neither.", "Only a few kinds of bond are examined in naming a mode's motion, so it may also stretch others.", "The lines are at their harmonic, transverse frequencies. Stability away from Γ wasn't calculated. Intensities are areas, averaged over directions and for a mole of the formula as it's written. A relative one has the largest as 100, and is null where symmetry forbids the line. Brackets give the direction of the field that is absorbed. Only the main shares of the kinetic energy are given.", "The remaining notes are on the crystal's structure and ground state.", "r²SCAN can choose the wrong magnetic order, or give one to a crystal that really has none."], "caution": "The crystal's structure or ground state is in some doubt; see the notes after the results.", "structure": {"cell": {"a": 5.773, "c": 14.167}, "sites": [["Ba", "2b", 0, 0, 0.25], ["Ba", "4f", "1/3", "2/3", 0.0905], ["Mg", "2a", 0, 0, 0], ["Ru", "4f", "1/3", "2/3", 0.6536], ["O", "6h", 0.5165, 0.033, 0.25], ["O", "12k", 0.1717, 0.3434, 0.5833]], "relaxed_in": "r²SCAN", "starting_structure": "a calculated one from the Materials Project"}, "values": {"infrared_active_lines": 14, "strongest_line_cm-1": 653, "its_intensity_km_per_mol": 2859, "total_intensity_km_per_mol": 12189, "highest_polar_longitudinal_frequency_cm-1": 734, "lines": [{"frequency_cm-1": 62, "symmetry": "E2u", "relative_intensity": null, "raman_active": false, "kinetic_energy": "Ba 59%, O 20%, Ru 17%"}, {"frequency_cm-1": 64, "symmetry": "E2g", "relative_intensity": null, "raman_active": true, "kinetic_energy": "Ba 69%, Ru 19%"}, {"frequency_cm-1": 85, "symmetry": "B1g", "relative_intensity": null, "raman_active": false, "kinetic_energy": "Ba 98%"}, {"frequency_cm-1": 86, "symmetry": "E1g", "relative_intensity": null, "raman_active": true, "kinetic_energy": "Ba 50%, O 32%, Ru 19%"}, {"frequency_cm-1": 95, "symmetry": "A1g", "relative_intensity": null, "raman_active": true, "kinetic_energy": "Ba 99%"}, {"frequency_cm-1": 96, "symmetry": "A2u (∥ c)", "relative_intensity": 3, "raman_active": false, "kinetic_energy": "Ba 95%"}, {"frequency_cm-1": 98, "symmetry": "B2u", "relative_intensity": null, "raman_active": false, "kinetic_energy": "Ba 97%"}, {"frequency_cm-1": 103, "symmetry": "B1g", "relative_intensity": null, "raman_active": false, "kinetic_energy": "Ba 97%"}, {"frequency_cm-1": 108, "symmetry": "E1u (⊥ c)", "relative_intensity": 0, "raman_active": false, "kinetic_energy": "Ba 99%"}, {"frequency_cm-1": 110, "symmetry": "A2u (∥ c)", "relative_intensity": 11, "raman_active": false, "kinetic_energy": "Ba 51%, Ru 29%, O 19%"}, {"frequency_cm-1": 114, "symmetry": "E2g", "relative_intensity": null, "raman_active": true, "kinetic_energy": "Ba 98%"}, {"frequency_cm-1": 119, "symmetry": "A2g", "relative_intensity": null, "raman_active": false, "kinetic_energy": "O 100%"}, {"frequency_cm-1": 125, "symmetry": "E1g", "relative_intensity": null, "raman_active": true, "kinetic_energy": "Ba 50%, O 38%"}, {"frequency_cm-1": 132, "symmetry": "E1u (⊥ c)", "relative_intensity": 35, "raman_active": false, "kinetic_energy": "Ba 48%, Ru 28%, O 23%"}, {"frequency_cm-1": 134, "symmetry": "E2u", "relative_intensity": null, "raman_active": false, "kinetic_energy": "Ba 41%, O 33%, Ru 25%"}, {"frequency_cm-1": 140, "symmetry": "E2g", "relative_intensity": null, "raman_active": true, "kinetic_energy": "O 36%, Ru 32%, Ba 32%"}, {"frequency_cm-1": 148, "symmetry": "B1g", "relative_intensity": null, "raman_active": false, "kinetic_energy": "Ru 71%, O 25%"}, {"frequency_cm-1": 162, "symmetry": "B1u", "relative_intensity": null, "raman_active": false, "kinetic_energy": "O 100%"}, {"frequency_cm-1": 180, "symmetry": "B2g", "relative_intensity": null, "raman_active": false, "kinetic_energy": "O 100%"}, {"frequency_cm-1": 186, "symmetry": "E2g", "relative_intensity": null, "raman_active": true, "kinetic_energy": "O 90%"}, {"frequency_cm-1": 205, "symmetry": "B2u", "relative_intensity": null, "raman_active": false, "kinetic_energy": "Ru 54%, O 25%, Mg 19%"}, {"frequency_cm-1": 220, "symmetry": "E1u (⊥ c)", "relative_intensity": 4, "raman_active": false, "kinetic_energy": "O 96%"}, {"frequency_cm-1": 224, "symmetry": "A1u", "relative_intensity": null, "raman_active": false, "kinetic_energy": "O 100%"}, {"frequency_cm-1": 242, "symmetry": "A1g", "relative_intensity": null, "raman_active": true, "kinetic_energy": "Ru 76%, O 23%"}, {"frequency_cm-1": 253, "symmetry": "E1g", "relative_intensity": null, "raman_active": true, "kinetic_energy": "Ru 57%, O 43%"}, {"frequency_cm-1": 254, "symmetry": "A2g", "relative_intensity": null, "raman_active": false, "kinetic_energy": "O 100%"}, {"frequency_cm-1": 260, "symmetry": "E2u", "relative_intensity": null, "raman_active": false, "kinetic_energy": "O 61%, Ru 28%"}, {"frequency_cm-1": 265, "symmetry": "B1u", "relative_intensity": null, "raman_active": false, "kinetic_energy": "O 100%"}, {"frequency_cm-1": 305, "symmetry": "E1u (⊥ c)", "relative_intensity": 22, "raman_active": false, "kinetic_energy": "Mg 64%, O 32%"}, {"frequency_cm-1": 307, "symmetry": "E2u", "relative_intensity": null, "raman_active": false, "kinetic_energy": "O 91%"}, {"frequency_cm-1": 311, "symmetry": "A2u (∥ c)", "relative_intensity": 53, "raman_active": false, "kinetic_energy": "Mg 85%"}, {"frequency_cm-1": 319, "symmetry": "E1u (⊥ c)", "relative_intensity": 43, "raman_active": false, "kinetic_energy": "O 71%, Mg 28%"}, {"frequency_cm-1": 320, "symmetry": "E2u", "relative_intensity": null, "raman_active": false, "kinetic_energy": "Mg 78%, Ru 18%"}, {"frequency_cm-1": 328, "symmetry": "B2u", "relative_intensity": null, "raman_active": false, "kinetic_energy": "Mg 48%, Ru 28%, O 23%"}, {"frequency_cm-1": 336, "symmetry": "A2u (∥ c)", "relative_intensity": 29, "raman_active": false, "kinetic_energy": "O 68%, Ru 27%"}, {"frequency_cm-1": 345, "symmetry": "E1g", "relative_intensity": null, "raman_active": true, "kinetic_energy": "O 96%"}, {"frequency_cm-1": 347, "symmetry": "E2g", "relative_intensity": null, "raman_active": true, "kinetic_energy": "O 98%"}, {"frequency_cm-1": 372, "symmetry": "B1g", "relative_intensity": null, "raman_active": false, "kinetic_energy": "O 94%"}, {"frequency_cm-1": 380, "symmetry": "A1g", "relative_intensity": null, "raman_active": true, "kinetic_energy": "O 92%"}, {"frequency_cm-1": 388, "symmetry": "E2g", "relative_intensity": null, "raman_active": true, "kinetic_energy": "O 87%"}, {"frequency_cm-1": 394, "symmetry": "E1u (⊥ c)", "relative_intensity": 11, "raman_active": false, "kinetic_energy": "O 82%, Ru 16%"}, {"frequency_cm-1": 402, "symmetry": "B2u", "relative_intensity": null, "raman_active": false, "kinetic_energy": "O 67%, Mg 32%"}, {"frequency_cm-1": 423, "symmetry": "E1g", "relative_intensity": null, "raman_active": true, "kinetic_energy": "O 100%", "motion": "stretches Ru–O"}, {"frequency_cm-1": 428, "symmetry": "E2u", "relative_intensity": null, "raman_active": false, "kinetic_energy": "O 99%", "motion": "stretches Ru–O"}, {"frequency_cm-1": 495, "symmetry": "E2g", "relative_intensity": null, "raman_active": true, "kinetic_energy": "O 89%", "motion": "stretches Ru–O"}, {"frequency_cm-1": 495, "symmetry": "E1u (⊥ c)", "relative_intensity": 41, "raman_active": false, "kinetic_energy": "O 87%", "motion": "stretches Ru–O"}, {"frequency_cm-1": 514, "symmetry": "A2u (∥ c)", "relative_intensity": 48, "raman_active": false, "kinetic_energy": "O 80%, Ru 15%", "motion": "stretches Ru–O"}, {"frequency_cm-1": 571, "symmetry": "B1g", "relative_intensity": null, "raman_active": false, "kinetic_energy": "O 86%", "motion": "stretches Ru–O"}, {"frequency_cm-1": 583, "symmetry": "A1g", "relative_intensity": null, "raman_active": true, "kinetic_energy": "O 90%", "motion": "stretches Ru–O"}, {"frequency_cm-1": 585, "symmetry": "B2u", "relative_intensity": null, "raman_active": false, "kinetic_energy": "O 89%", "motion": "stretches Ru–O"}, {"frequency_cm-1": 591, "symmetry": "E1g", "relative_intensity": null, "raman_active": true, "kinetic_energy": "O 91%", "motion": "stretches Ru–O"}, {"frequency_cm-1": 601, "symmetry": "E2g", "relative_intensity": null, "raman_active": true, "kinetic_energy": "O 86%", "motion": "stretches Ru–O"}, {"frequency_cm-1": 643, "symmetry": "E2u", "relative_intensity": null, "raman_active": false, "kinetic_energy": "O 93%", "motion": "stretches Ru–O"}, {"frequency_cm-1": 653, "symmetry": "E1u (⊥ c)", "relative_intensity": 100, "raman_active": false, "kinetic_energy": "O 89%", "motion": "stretches Ru–O"}, {"frequency_cm-1": 679, "symmetry": "A2u (∥ c)", "relative_intensity": 26, "raman_active": false, "kinetic_energy": "O 98%", "motion": "stretches Ru–O"}, {"frequency_cm-1": 716, "symmetry": "B2u", "relative_intensity": null, "raman_active": false, "kinetic_energy": "O 94%", "motion": "stretches Ru–O"}, {"frequency_cm-1": 762, "symmetry": "B1g", "relative_intensity": null, "raman_active": false, "kinetic_energy": "O 94%", "motion": "stretches Ru–O"}, {"frequency_cm-1": 766, "symmetry": "A1g", "relative_intensity": null, "raman_active": true, "kinetic_energy": "O 95%", "motion": "stretches Ru–O"}]}, "ground_state": {"method": "r²SCAN", "program": "dft", "energy_above_hull_meV_per_atom": 0, "magnetic_order": "antiferromagnetic"}, "notes_on_the_results": {"notes": ["The Born charges, as means over directions and each element's atoms, are 2.85 for Ba, 3.29 for Mg, 4.20 for Ru and −2.25 for O. A line's dipole needn't follow from the mean Born charges, since their principal values run from 1.86 to 3.14 for Ba, from 3.55 to 5.48 for Ru and from −3.43 to −1.27 for O.", "The remaining notes are on the crystal's structure and ground state.", "Against the structure on which the magnetic orders were first compared, the lowest one's relaxation strains the crystal by up to 1.8% and shifts atoms by up to 0.11 Å.", "Without a U, the gap in r²SCAN of a compound with moments on an open d shell can be several times too narrow.", "The ground state leaves out spin–orbit coupling, which is strong on Ru, and can change or remove the moments, and with them the order and any gap."]}, "run_times": {"this_property": ["r²SCAN finite-difference Γ-point phonons with their ground state (30 atoms, 108 k-points, spin-polarised): 42 min on 16 vCPUs (AMD EPYC).", "r²SCAN single point with Berry-phase polarisation, 15 runs (30 atoms, 147 k-points, spin-polarised): 2.8 to 9.2 min each on 16 vCPUs (AMD EPYC), summing to 83 min.", "HSE06 single point (30 atoms, 32 k-points, spin-polarised): 1.8 min on 16 vCPUs (AMD EPYC).", "HSE06 DFPT permittivity and Born charges with their ground state (30 atoms, 32 k-points, spin-polarised): 38 min on 32 vCPUs (AMD EPYC).", "Together these used 54 vCPU-hours."]}}